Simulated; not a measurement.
{"formula": "Nd4Zr3TiO14", "space_group": "R-3m", "property": "effective masses", "method": {"name": "r²SCAN without spin–orbit coupling or phonons, as the bare bands' conductivity masses, averaged over each edge's carriers at 300 K", "program": "Our DFT code and BoltzTraP2 26.3.1"}, "notes": ["A carrier's mass is the harmonic mean over directions.", "The distance to the next band is the least at one k-point, among the states within 0.1 eV of the edge.", "A density-of-states mass gives the effective density of states at 300 K, and can lie under the conductivity mass where a band isn't parabolic.", "Real 4f levels, which are left out, can lie within the gap, and then take the place of a band edge.", "The remaining notes are on the crystal's structure and ground state.", "Nd is calculated as trivalent, with its 4f electrons held in the core, so their moment and levels are left out. Its PAW file is pslibrary's, regenerated with an added f projector that was set by agreement with VASP.", "The gap in r²SCAN is usually too narrow, but the 4f levels that are left out, above all Pr's and Tb's, can really lie inside a wide gap, and make the real one narrower still."], "caution": "Some of these results are doubtful; see the notes after them.", "values": {"electron_mass_mₑ": 3.3, "electron_masses_by_direction_mₑ": {"in the ab plane": 3.7, "along c": 2.7}, "electron_density_of_states_mass_mₑ": 2.6, "effective_density_of_conduction_states_at_300_K_per_cm3": 1e+20, "conduction_bottom_at": "Γ", "distance_to_the_next_conduction_band_eV": 0.17, "hole_mass_mₑ": 1.4, "hole_masses_by_direction_mₑ": {"in the ab plane": 1.8, "along c": 1.0}, "hole_density_of_states_mass_mₑ": 1.8, "effective_density_of_valence_states_at_300_K_per_cm3": 5.9e+19, "valence_top_at": "Γ", "distance_to_the_next_valence_band_eV": 0.05}, "structure": {"cell": {"a": 7.503, "c": 18.404}, "sites": [["Nd", "3a", 0, 0, 0], ["Nd", "9d", 0.5, 0, 0.5], ["Zr", "9e", 0.5, 0, 0], ["Ti", "3b", 0, 0, 0.5], ["O", "6c", 0, 0, 0.1256], ["O", "18h", 0.1311, 0.8689, 0.4446], ["O", "18h", 0.1401, 0.8599, 0.6975]], "relaxed_in": "r²SCAN", "starting_structure": "a calculated one from the Materials Project"}, "ground_state": {"method": "r²SCAN", "program": "our DFT code", "energy_above_hull_meV_per_atom": 14, "magnetic_order_without_4f_moments": "none"}, "notes_on_the_results": {"on_the_method": {"known_error": "We have no test on bands as narrow as its electrons', whose masses depend strongly on the functional, and whose real carriers often hop as small polarons."}}, "run_times": {"this_property": ["Our DFT code, r²SCAN single point with band energies, 5 runs (22 atoms, 3×3×3 k-mesh): from 9 s (bands at 32 k-points) to 35 s (bands at 320 k-points) on 16 vCPUs (Intel Xeon), summing to 1.9 min.", "Our DFT code, r²SCAN single point with band energies (22 atoms, 3×3×3 k-mesh, bands at 16 k-points): 22 s on 4 vCPUs (Intel Xeon).", "BoltzTraP2, band interpolation and Boltzmann transport (22 atoms, 7 bands, 446 irreducible k-points): 20 s on 4 vCPUs (AMD EPYC).", "Together these used 34 vCPU-minutes."]}}